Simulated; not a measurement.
{"formula": "Li2Mn2Cl7", "space_group": "C2/m", "property": "refractive index and optical absorption", "method": {"name": "r²SCAN+U+rVV10 by independent particles, moved to HSE06's gap, without excitons, local fields, phonons or spin–orbit coupling", "program": "dft", "known_error": "We have no test on magnets, and in our tests on 54 other crystals with direct gaps over 1.2 eV, it missed the refractive index measured below the gap by 3% on average."}, "notes": ["In a magnet one shift for all transitions is crude, and those within an ion's own shell, which colour many such crystals, are missing.", "The onsets share the error of HSE06's gap. We have no test on such magnets, and in our tests on 44 magnetic insulators of 3d metals HSE06 missed the measured gap by 0.7 eV on average.", "The remaining notes are on the crystal's structure and ground state.", "In our tests on five chlorides and bromides, the gap in r²SCAN with a U was up to 1.5 eV too narrow.", "r²SCAN+U+rVV10 can choose the wrong magnetic order, or give one to a crystal that really has none."], "caution": "Some of these results are doubtful; see the notes after them.", "structure": {"cell": {"a": 7.473, "b": 11.383, "c": 6.312, "beta": 92.88}, "sites": [["Li", "4g", 0, 0.2791, 0], ["Mn", "4i", 0.2873, 0, 0.3692], ["Cl", "2c", 0, 0, 0.5], ["Cl", "4i", 0.4081, 0, 0.7397], ["Cl", "8j", 0.2443, 0.1876, 0.2281]], "relaxed_in": "r²SCAN+U+rVV10 (U = 1.7 eV on Mn)", "starting_structure": "a calculated one from the Alexandria database"}, "values": {"refractive_index_at_long_wavelengths": 2.31, "electronic_permittivity": 5.67, "refractive_index_at_589_nm": 1.09, "refractive_index_at_589_nm_by_polarisation": {"at 18° from a": 0.21, "along b": 1.49, "at 21° from c": 1.56}, "birefringence_at_long_wavelengths": 1.283, "birefringence_at_589_nm": 1.352, "abbe_number": null, "onset_of_direct_absorption_at_1_per_μm_eV": 1.0, "onset_above_band_gap_eV": 0.01, "onset_of_direct_absorption_at_10_per_μm_eV": 1.17, "direct_absorption_at_589_nm_per_μm": 14, "efficiency_of_an_ideal_solar_cell_0.5_μm_thick_by_direct_absorption_percent": 30.8}, "ground_state": {"method": "r²SCAN+U+rVV10", "program": "dft", "energy_above_hull_meV_per_atom": 90, "magnetic_order": "antiferromagnetic"}, "notes_on_the_results": {"notes": ["Every transition is moved up by 0.39 eV, which makes the least direct gap 0.99 eV, as in HSE06. That is also its band gap.", "The transition across r²SCAN+U+rVV10's least direct gap is weak: its Kane energy 2|p|²/m is 0.70 eV, as a mean over polarisations. That is summed over the 2 transitions within about 0.03 eV of the lowest. No transition at that point up to 3.0 eV higher has a mean Kane energy of 1 eV.", "Some polarisation reaches 1 per μm at 0.99 eV, and at 1.22 eV all of them do, a spread of 0.23 eV. The first polarisation lies at 39° from a and the last along b, 90° apart.", "Up to 8 eV, the mean ε₂, smoothed by 0.1 eV, has peaks of 11 at 1.3 eV and 1.6 at 6.0 eV.", "Light of 589 nm lies above the direct gap, so the index there is the real part of a complex one, which we haven't tested and which can change fast with the wavelength. The mean index rises by 0.1195 from 656 to 486 nm, for an Abbe number of 0.7, which doesn't count, since the crystal absorbs at or near those wavelengths.", "The mean indices, the absorption, its onsets and the efficiency are from n and k averaged over the three principal polarisations, whose permittivities are the eigenvalues of the complex tensor. The electronic permittivity is the mean of those eigenvalues in the static limit, and so needn't be the mean index squared. At 589 nm the three polarisations have indices of 0.21, 1.49 and 1.56, and coefficients 4πk/λ of 28, 13 and 1.3 per μm. The onsets that are given for single polarisations are for linear ones, which needn't be these. Where the polarisations differ much, a real film or powder can be far from their mean, depending on its grains' size and orientation. For the first polarisation, ε₁ is negative, and a flat face would reflect 73% of the light, so the coefficient says how fast light dies away inside the crystal, and not how much of a beam is absorbed. Strong transitions at lower photon energies push at least one polarisation's ε₁ near or below zero there. Local fields and those transitions' lifetimes would move and weaken that resonance, so the values at this wavelength are only rough.", "Sunlight (AM1.5G) offers 48.7 mA/cm² above the band gap of 0.99 eV, of which a film 500 nm thick on a mirror, with no reflection at its front, absorbs 47.6. With only the radiative loss of a perfect absorber with that gap, a film's efficiency would be 30.8%."]}, "run_times": {"this_property": ["HSE06 single point with band energies (44 atoms, 9 k-points, bands at 5 k-points, spin-polarised): 59 s on 32 vCPUs (Intel Xeon).", "PBEsol+U single point (44 atoms, 3 k-points, spin-polarised): 14 s on 4 vCPUs (Intel Xeon).", "HSE06 single point (44 atoms, 9 k-points, spin-polarised): 47 s on 32 vCPUs (AMD EPYC).", "r²SCAN+U+rVV10 single point with independent-particle optics (44 atoms, 48 k-points, 405 bands, k·p interpolation between the k-points, spin-polarised): 4.7 min on 16 vCPUs (Intel Xeon).", "r²SCAN+U+rVV10 single point with independent-particle optics (44 atoms, 48 k-points, 1 k-point for the optics, 104 empty bands, spin-polarised): 2.7 min on 16 vCPUs (Intel Xeon).", "Together these used 2.9 vCPU-hours."]}}